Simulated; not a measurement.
{"formula": "BaSe", "space_group": "Fm-3m", "property": "point defect", "of": {"defect": "F on Se's site"}, "method": {"name": "DD-RSH-CAM supercell at one k-point, with the atoms held where r²SCAN+rVV10 left them after a search in PBEsol, and corrected for its size", "program": "VASP 6.6.1, with our DFT code for the band gap and the permittivities, and pydefect 0.10.1 for the correction", "known_error": "Seventeen donors' levels were 0.19 eV from measured ones on average, but the six deeper than 0.1 eV were 0.4 off and the worst 1.7."}, "notes": ["Charges from +1 to −1 were calculated, in a supercell of 54 atoms whose images lie 14.0 Å apart. There, at one mean-value k-point, away from Γ, VASP relaxed ten defect structures with PBEsol, and then, with r²SCAN+rVV10, the best at each charge that the defect held. A relaxation stops, often at its first step in the second functional, once it is predicted to gain under 4 meV more in the first or 8 meV in the second, and that gain is counted. One that runs out of steps may have up to 50 meV left. The size correction (after Kumagai and Oba) uses a static permittivity of 11.9.", "Only the nearest neighbours are listed, so longer bonds may be left out.", "A shallow level's depth isn't the hybrid's own, since the model takes its mass and permittivity from the study in r²SCAN.", "The remaining notes are on the crystal's structure and ground state.", "The gap in r²SCAN+rVV10 is typically 20 to 30% too narrow, by our tests."], "caution": "Some of these results are doubtful; see the notes after them.", "structure": {"cell": {"a": 6.609}, "sites": [["Ba", "4a", 0, 0, 0], ["Se", "4b", 0.5, 0.5, 0.5]], "relaxed_in": "r²SCAN+rVV10", "starting_structure": "a measured one from the Crystallography Open Database"}, "values": {"host_band_gap_eV": 3.43, "stable_charges": [1, 0], "transition_levels": [{"charges": "+1/0", "above_valence_band_eV": 3.4, "below_conduction_band_eV": 0.04, "kind": "shallow donor"}]}, "ground_state": {"method": "r²SCAN+rVV10", "program": "our DFT code", "energy_above_hull_meV_per_atom": 0, "magnetic_order": "none"}, "notes_on_the_results": {"notes": ["VASP then ran DD-RSH-CAM on two of the defect's structures and on the perfect cell, with the atoms held. Those are the states that were stable in r²SCAN or might become so, and the hybrid hasn't tested any other charge. The valence-band top is the perfect cell's highest level, moved by r²SCAN's step from its k-point to the true top, and the gap of 3.4 eV is DD-RSH-CAM's by our DFT code. DD-RSH-CAM's share of exact exchange falls from 100% at short range to 21% at long range, which is the inverse of the crystal's electronic permittivity, and is half way between at 0.4 Å.", "As the Fermi level rises through the gap, the defect's charge goes from +1 to 0. (+1/0) is shallow: no deeper state of its electron was found, and a hydrogen-like model with a calculated band mass of 0.4 free-electron masses binds it by roughly 0.038 eV. No negative state was found to be stable in the gap.", "Counting from the valence-band top, the study from r²SCAN+rVV10's energies, in HSE06's gap of 2.8 eV, has (+1/0) shallow, about 0.038 eV from the conduction-band bottom by a hydrogen-like model.", "At a charge of +1, it has 3 Ba at 2.75 Å, where Se had 6 Ba at 3.30 Å (of which 3 Ba are now 4.04 Å away), and lies 0.9 Å off the site.", "In DD-RSH-CAM some of the charge is in a band at a charge of 0, so that state is left out.", "At a charge of −1 the extra electrons spread widely from each of the search's usual starting structures that settled in PBEsol, whose conduction band lies too low. So three distorted starting structures were relaxed again at a k-point where that band lies 0.25 eV higher. None gave a settled structure with those electrons localised in the gap. A DX centre isn't ruled out.", "These further numbers aren't settled. A state at a charge of 0 isn't counted, since some of the charge is in a band. If it is counted, then by DD-RSH-CAM's own states, at +1 and 0, (+1/0) lies 0.07 eV below the conduction-band bottom. The energy of so spread an electron depends on the cell. At its one k-point, the perfect crystal's lowest empty level lies 0.36 eV above the conduction-band bottom, and the electron gains up to 0.30 eV by exchange with itself."]}, "run_times": {"this_property": ["Our DFT code, r²SCAN DFPT permittivity and Born charges with their ground state (2 atoms, 6×6×6 k-mesh, further k-points of its own for the field's response): 9 s on 4 vCPUs (AMD EPYC).", "Our DFT code, RPA@r²SCAN dielectric matrix at one q-point with its ground state (2 atoms, 2×2×2 k-mesh, 648 empty bands, 150 eV screening cutoff): 5 s on 4 vCPUs (AMD EPYC).", "Our DFT code, DD-RSH-CAM single point (2 atoms, 5×5×5 k-mesh): 7 s on 16 vCPUs (AMD EPYC).", "Our DFT code, DD-RSH-CAM's screened stand-in single point with band energies (2 atoms, 5×5×5 k-mesh, bands at 2 k-points): 15 s on 16 vCPUs (AMD EPYC).", "Our DFT code, r²SCAN single point, 2 runs (2 atoms): 5 s (5×5×5 k-mesh) and 5 s (8×8×8 k-mesh) on 4 vCPUs (AMD EPYC).", "Our DFT code, r²SCAN single point with band energies, 4 runs (2 atoms): from 4 s (5×5×5 k-mesh, bands at 11 k-points) to 6 s (5×5×5 k-mesh, bands at 47 k-points) on 4 vCPUs (AMD EPYC), summing to 20 s.", "Our DFT code, HSE06 single point with band energies (2 atoms, 5×5×5 k-mesh, bands at 2 k-points): 10 s on 16 vCPUs (AMD EPYC).", "Our DFT code, r²SCAN DFPT Γ-point phonons, permittivity and Born charges with their ground state (2 atoms, 6×6×6 k-mesh, further k-points of its own for the field's response): 13 s on 4 vCPUs (AMD EPYC).", "pydefect, finite-size charge corrections, 9 runs: 2 s each on 4 vCPUs (AMD EPYC), summing to 18 s.", "Its runs, timed or not, include those on the perfect crystal, and the semilocal search for the defect's structures."]}}